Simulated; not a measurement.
{"material": "amorphous Si₀.₉Zn₀.₁O₁.₉ on GaN", "family": "amorphous insulators on GaN and silicon carbide", "design": {"channel": "GaN", "host": "Si", "guest": "Zn", "share": 0.1, "nitrogen": 0}, "what": "one periodic stack of amorphous Si₀.₉Zn₀.₁O₁.₉ and GaN(0001), with two interfaces", "formula": "Ga120Zn4H18N120O89Si38", "method": "Quenched from the melt with the learned potential PET-MAD, and partly relaxed in r²SCAN with the channel's inner planes held. The barriers use this stack's line-up, HSE06 edges for the channel, and dielectric-dependent PBE0 edges for the vibrating glass. The channel is two mirrored halves, whose backs are capped with hydrogen and face each other across a gap.", "check_against_measurements": {"summary": "Barriers for holes were compared with 18 photoemission values from three groups, mostly of simple oxides on GaN. A change of insulator within one group's values was 0.63 eV off, against 1.03 eV for predicting no change, but among the metal oxides alone it was hardly better than predicting no change. Barriers for electrons failed the same check (1.6 eV off, no better than no change), and oxynitrides, the interface's own dipole and the other properties are unchecked.", "properties": {"barrier for holes": {"bar": "missed, with an error in a change of 0.63 eV, where 0.5 was allowed and predicting no change gives 1.03", "least_change_taken_as_resolved": "0.65 eV"}}, "failed": {"barrier for electrons": "an error in a change of 1.63 eV, against a bar of 0.50 and 1.60 for predicting no change"}}, "known_limit": "Against 12 measured cases on GaN and SiC, ten of this method's conduction edges were within about 0.8 eV, as often high as low. MgO's was about 3 eV too low, and that of an oxide of Al and Ti 1.5 eV too high. So a change in the barrier for electrons between insulators was no better than predicting none.", "caveats": ["By our own rule, a cell is partly crystallised if its cations' strongest Bragg peak is over half a perfect crystal's. Glassy ones have 0.15 to 0.4 of it, and some lie between.", "The hybrid's gaps of these glasses can miss those of real films by about 2 eV either way. Silica's is 9.9 eV against a measured 8.9 (Afanas'ev and Stesmans, 2000), and MgO's barriers on GaN are 2.3 eV for holes and 0.1 for electrons, against a measured 1.2 and 2.8 (Supardan and colleagues, 2019)."], "against_photoemission": "This very pair wasn't compared. In the check's SiO₂ on GaN, the barrier for holes is within 0.1 eV of the median of 2 series of measurements (whose values span 1.2 eV). This design may miss by another amount.", "quench_ps": 13.8, "partly_crystallised": false, "strongest_bragg_peak_of_the_cations": 0.185, "barriers_ev": {"electrons": 2.551, "holes": 3.197}, "r2scan_gap_at_one_k_point_ev": 2.379, "largest_force_left_ev_angstrom": 0.088, "structure_from_learned_potential": {"lattice_angstrom": [[9.567, 5.524, 0.0], [-9.567, 5.524, 0.0], [0.0, 0.0, 47.325]], "sites_fractional": [["Ga", 0.0004, 0.4996, 0.5937], ["Ga", 0.1648, 0.836, 0.5909], ["Ga", 0.0037, 0.0044, 0.5915], ["Ga", 0.1663, 0.3281, 0.5955], ["Ga", 0.3316, 0.6735, 0.5941], ["Ga", 0.3443, 0.1729, 0.5931], ["Ga", 0.5008, 0.5071, 0.5945], ["Ga", 0.6719, 0.8349, 0.5943], ["Ga", 0.5032, 0.0027, 0.59], ["Ga", 0.6698, 0.3431, 0.5912], ["Ga", 0.8428, 0.6696, 0.5911], ["Ga", 0.8294, 0.1677, 0.592], ["N", 0.1658, 0.6678, 0.5792], ["N", 0.3379, 0.0044, 0.5782], ["N", 0.1754, 0.1706, 0.5794], ["N", 0.3298, 0.5031, 0.5819], ["N", 0.5033, 0.8339, 0.5798], ["N", 0.5022, 0.3444, 0.5787], ["N", 0.6714, 0.6679, 0.5802], ["N", 0.8329, 0.0016, 0.5794], ["N", 0.6644, 0.1718, 0.5782], ["N", 0.8391, 0.5013, 0.5778], ["N", 0.0036, 0.8408, 0.5773], ["N", 0.0016, 0.3295, 0.58], ["Ga", 0.1663, 0.6662, 0.5382], ["Ga", 0.3338, 0.0012, 0.5375], ["Ga", 0.1683, 0.1678, 0.5384], ["Ga", 0.3323, 0.4998, 0.5393], ["Ga", 0.5004, 0.8326, 0.5382], ["Ga", 0.4999, 0.335, 0.538], ["Ga", 0.667, 0.6663, 0.5386], ["Ga", 0.8329, 0.9998, 0.5382], ["Ga", 0.6665, 0.1677, 0.5373], ["Ga", 0.8347, 0.5, 0.5375], ["Ga", 0.0006, 0.8346, 0.5371], ["Ga", 0.0009, 0.3329, 0.5387], ["N", 0.0, 0.5, 0.5245], ["N", 0.1667, 0.8333, 0.5245], ["N", 0.0, 0.0, 0.5245], ["N", 0.1667, 0.3333, 0.5245], ["N", 0.3333, 0.6667, 0.5245], ["N", 0.3333, 0.1667, 0.5245], ["N", 0.5, 0.5, 0.5245], ["N", 0.6667, 0.8333, 0.5245], ["N", 0.5, 0.0, 0.5245], ["N", 0.6667, 0.3333, 0.5245], ["N", 0.8333, 0.6667, 0.5245], ["N", 0.8333, 0.1667, 0.5245], ["Ga", 0.0, 0.5, 0.4831], ["Ga", 0.1667, 0.8333, 0.4831], ["Ga", 0.0, 0.0, 0.4831], ["Ga", 0.1667, 0.3333, 0.4831], ["Ga", 0.3333, 0.6667, 0.4831], ["Ga", 0.3333, 0.1667, 0.4831], ["Ga", 0.5, 0.5, 0.4831], ["Ga", 0.6667, 0.8333, 0.4831], ["Ga", 0.5, 0.0, 0.4831], ["Ga", 0.6667, 0.3333, 0.4831], ["Ga", 0.8333, 0.6667, 0.4831], ["Ga", 0.8333, 0.1667, 0.4831], ["N", 0.1667, 0.6667, 0.4696], ["N", 0.3333, 1.0, 0.4696], ["N", 0.1667, 0.1667, 0.4696], ["N", 0.3333, 0.5, 0.4696], ["N", 0.5, 0.8333, 0.4696], ["N", 0.5, 0.3333, 0.4696], ["N", 0.6667, 0.6667, 0.4696], ["N", 0.8333, 1.0, 0.4696], ["N", 0.6667, 0.1667, 0.4696], ["N", 0.8333, 0.5, 0.4696], ["N", 0.0, 0.8333, 0.4696], ["N", 1.0, 0.3333, 0.4696], ["Ga", 0.1667, 0.6667, 0.4282], ["Ga", 0.3333, 1.0, 0.4282], ["Ga", 0.1667, 0.1667, 0.4282], ["Ga", 0.3333, 0.5, 0.4282], ["Ga", 0.5, 0.8333, 0.4282], ["Ga", 0.5, 0.3333, 0.4282], ["Ga", 0.6667, 0.6667, 0.4282], ["Ga", 0.8333, 1.0, 0.4282], ["Ga", 0.6667, 0.1667, 0.4282], ["Ga", 0.8333, 0.5, 0.4282], ["Ga", 0.0, 0.8333, 0.4282], ["Ga", 1.0, 0.3333, 0.4282], ["N", 0.0, 0.5, 0.4147], ["N", 0.1667, 0.8333, 0.4147], ["N", 0.0, 0.0, 0.4147], ["N", 0.1667, 0.3333, 0.4147], ["N", 0.3333, 0.6667, 0.4147], ["N", 0.3333, 0.1667, 0.4147], ["N", 0.5, 0.5, 0.4147], ["N", 0.6667, 0.8333, 0.4147], ["N", 0.5, 0.0, 0.4147], ["N", 0.6667, 0.3333, 0.4147], ["N", 0.8333, 0.6667, 0.4147], ["N", 0.8333, 0.1667, 0.4147], ["Ga", 0.0, 0.5, 0.3734], ["Ga", 0.1667, 0.8333, 0.3734], ["Ga", 0.0, 0.0, 0.3734], ["Ga", 0.1667, 0.3333, 0.3734], ["Ga", 0.3333, 0.6667, 0.3734], ["Ga", 0.3333, 0.1667, 0.3734], ["Ga", 0.5, 0.5, 0.3734], ["Ga", 0.6667, 0.8333, 0.3734], ["Ga", 0.5, 0.0, 0.3734], ["Ga", 0.6667, 0.3333, 0.3734], ["Ga", 0.8333, 0.6667, 0.3734], ["Ga", 0.8333, 0.1667, 0.3734], ["N", 0.1667, 0.6667, 0.3598], ["N", 0.3333, 1.0, 0.3598], ["N", 0.1667, 0.1667, 0.3598], ["N", 0.3333, 0.5, 0.3598], ["N", 0.5, 0.8333, 0.3598], ["N", 0.5, 0.3333, 0.3598], ["N", 0.6667, 0.6667, 0.3598], ["N", 0.8333, 1.0, 0.3598], ["N", 0.6667, 0.1667, 0.3598], ["N", 0.8333, 0.5, 0.3598], ["N", 0.0, 0.8333, 0.3598], ["N", 1.0, 0.3333, 0.3598], ["H", 0.3333, 1.0, 0.3383], ["H", 0.1667, 0.1667, 0.3383], ["H", 0.3333, 0.5, 0.3383], ["H", 0.5, 0.8333, 0.3383], ["H", 0.6667, 0.6667, 0.3383], ["H", 0.6667, 0.1667, 0.3383], ["H", 0.8333, 0.5, 0.3383], ["H", 0.0, 0.8333, 0.3383], ["H", 1.0, 0.3333, 0.3383], ["Ga", 0.0038, 0.5017, 0.0023], ["Ga", 0.1631, 0.8318, 0.0009], ["Ga", 0.9897, 0.9938, 0.9978], ["Ga", 0.1633, 0.3318, 0.0006], ["Ga", 0.324, 0.658, 0.0004], ["Ga", 0.3292, 0.163, 0.9988], ["Ga", 0.4938, 0.4955, 0.9995], ["Ga", 0.6632, 0.8343, 0.0039], ["Ga", 0.4918, 0.9995, 0.0007], ["Ga", 0.6591, 0.3347, 0.9998], ["Ga", 0.8278, 0.6633, 0.001], ["Ga", 0.8328, 0.1807, 0.9974], ["N", 0.1675, 0.6696, 0.0149], ["N", 0.3289, 0.9989, 0.0149], ["N", 0.1587, 0.1592, 0.0117], ["N", 0.3299, 0.4983, 0.0149], ["N", 0.4926, 0.8312, 0.013], ["N", 0.4909, 0.3299, 0.0142], ["N", 0.6625, 0.6639, 0.014], ["N", 0.8302, 0.0082, 0.0125], ["N", 0.6601, 0.1669, 0.0122], ["N", 0.8318, 0.4992, 0.0133], ["N", 0.9935, 0.8302, 0.0131], ["N", 0.9986, 0.332, 0.0148], ["Ga", 0.1674, 0.6675, 0.0554], ["Ga", 0.333, 0.0004, 0.0552], ["Ga", 0.166, 0.1654, 0.0538], ["Ga", 0.3332, 0.4998, 0.0552], ["Ga", 0.4979, 0.8329, 0.0549], ["Ga", 0.4982, 0.3325, 0.0547], ["Ga", 0.6657, 0.6651, 0.0552], ["Ga", 0.8347, 0.0032, 0.0543], ["Ga", 0.6664, 0.1669, 0.0541], ["Ga", 0.8331, 0.4998, 0.0548], ["Ga", 0.9994, 0.8334, 0.0546], ["Ga", 0.9999, 0.3324, 0.0552], ["N", 0.0, 0.5, 0.0684], ["N", 0.1667, 0.8333, 0.0684], ["N", 0.0, 0.0, 0.0684], ["N", 0.1667, 0.3333, 0.0684], ["N", 0.3333, 0.6667, 0.0684], ["N", 0.3333, 0.1667, 0.0684], ["N", 0.5, 0.5, 0.0684], ["N", 0.6667, 0.8333, 0.0684], ["N", 0.5, 0.0, 0.0684], ["N", 0.6667, 0.3333, 0.0684], ["N", 0.8333, 0.6667, 0.0684], ["N", 0.8333, 0.1667, 0.0684], ["Ga", 0.0, 0.5, 0.1098], ["Ga", 0.1667, 0.8333, 0.1098], ["Ga", 0.0, 0.0, 0.1098], ["Ga", 0.1667, 0.3333, 0.1098], ["Ga", 0.3333, 0.6667, 0.1098], ["Ga", 0.3333, 0.1667, 0.1098], ["Ga", 0.5, 0.5, 0.1098], ["Ga", 0.6667, 0.8333, 0.1098], ["Ga", 0.5, 0.0, 0.1098], ["Ga", 0.6667, 0.3333, 0.1098], ["Ga", 0.8333, 0.6667, 0.1098], ["Ga", 0.8333, 0.1667, 0.1098], ["N", 0.1667, 0.6667, 0.1233], ["N", 0.3333, 1.0, 0.1233], ["N", 0.1667, 0.1667, 0.1233], ["N", 0.3333, 0.5, 0.1233], ["N", 0.5, 0.8333, 0.1233], ["N", 0.5, 0.3333, 0.1233], ["N", 0.6667, 0.6667, 0.1233], ["N", 0.8333, 1.0, 0.1233], ["N", 0.6667, 0.1667, 0.1233], ["N", 0.8333, 0.5, 0.1233], ["N", 0.0, 0.8333, 0.1233], ["N", 1.0, 0.3333, 0.1233], ["Ga", 0.1667, 0.6667, 0.1646], ["Ga", 0.3333, 1.0, 0.1646], ["Ga", 0.1667, 0.1667, 0.1646], ["Ga", 0.3333, 0.5, 0.1646], ["Ga", 0.5, 0.8333, 0.1646], ["Ga", 0.5, 0.3333, 0.1646], ["Ga", 0.6667, 0.6667, 0.1646], ["Ga", 0.8333, 1.0, 0.1646], ["Ga", 0.6667, 0.1667, 0.1646], ["Ga", 0.8333, 0.5, 0.1646], ["Ga", 0.0, 0.8333, 0.1646], ["Ga", 1.0, 0.3333, 0.1646], ["N", 0.0, 0.5, 0.1782], ["N", 0.1667, 0.8333, 0.1782], ["N", 0.0, 0.0, 0.1782], ["N", 0.1667, 0.3333, 0.1782], ["N", 0.3333, 0.6667, 0.1782], ["N", 0.3333, 0.1667, 0.1782], ["N", 0.5, 0.5, 0.1782], ["N", 0.6667, 0.8333, 0.1782], ["N", 0.5, 0.0, 0.1782], ["N", 0.6667, 0.3333, 0.1782], ["N", 0.8333, 0.6667, 0.1782], ["N", 0.8333, 0.1667, 0.1782], ["Ga", 0.0, 0.5, 0.2195], ["Ga", 0.1667, 0.8333, 0.2195], ["Ga", 0.0, 0.0, 0.2195], ["Ga", 0.1667, 0.3333, 0.2195], ["Ga", 0.3333, 0.6667, 0.2195], ["Ga", 0.3333, 0.1667, 0.2195], ["Ga", 0.5, 0.5, 0.2195], ["Ga", 0.6667, 0.8333, 0.2195], ["Ga", 0.5, 0.0, 0.2195], ["Ga", 0.6667, 0.3333, 0.2195], ["Ga", 0.8333, 0.6667, 0.2195], ["Ga", 0.8333, 0.1667, 0.2195], ["N", 0.1667, 0.6667, 0.233], ["N", 0.3333, 1.0, 0.233], ["N", 0.1667, 0.1667, 0.233], ["N", 0.3333, 0.5, 0.233], ["N", 0.5, 0.8333, 0.233], ["N", 0.5, 0.3333, 0.233], ["N", 0.6667, 0.6667, 0.233], ["N", 0.8333, 1.0, 0.233], ["N", 0.6667, 0.1667, 0.233], ["N", 0.8333, 0.5, 0.233], ["N", 0.0, 0.8333, 0.233], ["N", 1.0, 0.3333, 0.233], ["H", 0.3333, 1.0, 0.2546], ["H", 0.1667, 0.1667, 0.2546], ["H", 0.3333, 0.5, 0.2546], ["H", 0.5, 0.8333, 0.2546], ["H", 0.6667, 0.6667, 0.2546], ["H", 0.6667, 0.1667, 0.2546], ["H", 0.8333, 0.5, 0.2546], ["H", 0.0, 0.8333, 0.2546], ["H", 1.0, 0.3333, 0.2546], ["O", 0.4852, 0.4902, 0.7185], ["O", 0.3079, 0.3936, 0.7916], ["O", 0.49, 0.5466, 0.6336], ["O", 0.1888, 0.3554, 0.9627], ["Si", 0.5721, 0.9451, 0.8545], ["O", 0.0213, 0.8272, 0.6733], ["O", 0.4419, 0.9217, 0.8759], ["O", 0.9379, 0.1783, 0.8783], ["O", 0.8535, 0.1079, 0.7734], ["O", 0.1799, 0.2083, 0.8943], ["O", 0.6322, 0.1228, 0.8491], ["Zn", 0.4655, 0.0795, 0.7025], ["Si", 0.1468, 0.8314, 0.7979], ["O", 0.3387, 0.1273, 0.9612], ["Si", 0.5424, 0.2872, 0.6486], ["O", 0.2021, 0.0957, 0.6697], ["Si", 0.6413, 0.2477, 0.872], ["Si", 0.0118, 0.4743, 0.6639], ["O", 0.4005, 0.9193, 0.7368], ["Si", 0.3135, 0.9797, 0.9496], ["O", 0.4773, 0.2333, 0.7195], ["Si", 0.6191, 0.6785, 0.6517], ["O", 0.6028, 0.9238, 0.7652], ["O", 0.723, 0.3228, 0.8001], ["Si", 0.786, 0.8123, 0.9492], ["O", 0.9414, 0.5699, 0.6723], ["O", 0.4923, 0.1735, 0.8876], ["O", 0.3161, 0.9152, 0.6747], ["O", 0.6486, 0.5076, 0.9137], ["O", 0.474, 0.2793, 0.7752], ["O", 0.8944, 0.7239, 0.7434], ["O", 0.5297, 0.6791, 0.6798], ["O", 0.1999, 0.9539, 0.7147], ["O", 0.2289, 0.5999, 0.8278], ["O", 0.9301, 0.9375, 0.9607], ["O", 0.0077, 0.3794, 0.9163], ["O", 0.1996, 0.9212, 0.7689], ["Si", 0.3259, 0.4859, 0.9495], ["Si", 0.7579, 0.8262, 0.8837], ["O", 0.2796, 0.8547, 0.8167], ["O", 0.9261, 0.9392, 0.883], ["Si", 0.0688, 0.5848, 0.761], ["O", 0.1044, 0.2421, 0.7593], ["O", 0.7129, 0.4811, 0.7164], ["Si", 0.3907, 0.3113, 0.8001], ["O", 0.2526, 0.0059, 0.8623], ["O", 0.2269, 0.4138, 0.8613], ["O", 0.717, 0.0546, 0.6795], ["O", 0.027, 0.471, 0.6299], ["Si", 0.182, 0.0427, 0.8358], ["Si", 0.6176, 0.5016, 0.8801], ["O", 0.4695, 0.5004, 0.9614], ["O", 0.3394, 0.6401, 0.9598], ["O", 0.7239, 0.003, 0.8174], ["O", 0.0489, 0.5147, 0.9655], ["Zn", 0.4908, 0.8209, 0.951], ["Si", 0.5389, 0.6547, 0.7136], ["Si", 0.1765, 0.9457, 0.6804], ["Si", 0.9327, 0.3174, 0.8866], ["Si", 0.4513, 0.8166, 0.7532], ["Si", 0.2936, 0.3756, 0.888], ["Si", 0.9537, 0.1311, 0.7464], ["O", 1.0, 0.1507, 0.6746], ["O", 0.0802, 0.9019, 0.8175], ["O", 0.4485, 0.417, 0.8769], ["Si", 0.6535, 0.0902, 0.6515], ["O", 0.9272, 0.6861, 0.6248], ["O", 0.5392, 0.4174, 0.8165], ["O", 0.7736, 0.1519, 0.6288], ["O", 0.5826, 0.1772, 0.666], ["Si", 0.3379, 0.855, 0.6435], ["O", 0.405, 0.1923, 0.63], ["O", 0.0585, 0.6666, 0.7894], ["O", 0.1368, 0.4879, 0.7672], ["O", 0.899, 0.1862, 0.721], ["O", 0.0698, 0.3397, 0.8128], ["Si", 0.8277, 0.8246, 0.746], ["Si", 0.7342, 0.9569, 0.7856], ["Si", 0.0329, 0.1061, 0.877], ["O", 0.1908, 0.3013, 0.6353], ["O", 0.7119, 0.5206, 0.772], ["Si", 0.2315, 0.8734, 0.7391], ["O", 0.5278, 0.3788, 0.6735], ["Zn", 0.298, 0.5144, 0.6536], ["O", 0.6379, 0.3864, 0.9647], ["O", 0.9986, 0.4231, 0.8593], ["O", 0.8532, 0.4793, 0.9324], ["O", 0.3603, 0.7358, 0.7809], ["Si", 0.9054, 0.6814, 0.6581], ["O", 0.1589, 0.7053, 0.7377], ["O", 0.6964, 0.7597, 0.7245], ["O", 0.4573, 0.9693, 0.9601], ["O", 0.3166, 0.4735, 0.9152], ["O", 0.2981, 0.1653, 0.8164], ["O", 0.6752, 0.3807, 0.6289], ["Zn", 0.7535, 0.1863, 0.8123], ["O", 0.5056, 0.9717, 0.634], ["Si", 0.1049, 0.1452, 0.6514], ["O", 0.8373, 0.2527, 0.9615], ["Si", 0.547, 0.3885, 0.7079], ["O", 0.7335, 0.7987, 0.9173], ["Si", 0.8814, 0.1789, 0.6871], ["O", 0.9148, 0.4945, 0.7478], ["O", 0.7869, 0.6628, 0.9584], ["Si", 0.8062, 0.5516, 0.744], ["O", 0.4853, 0.8209, 0.8315], ["O", 0.6711, 0.9008, 0.8722], ["O", 0.4426, 0.703, 0.7308], ["O", 0.1791, 0.8468, 0.9628], ["O", 0.7705, 0.2696, 0.8911], ["Si", 0.1314, 0.4448, 0.8403], ["Si", 0.3403, 0.7492, 0.8148], ["O", 0.7762, 0.8385, 0.7781], ["Si", 0.6257, 0.3835, 0.7914], ["O", 0.6982, 0.6685, 0.8701], ["Si", 0.3671, 0.012, 0.8848], ["O", 0.0834, 0.1036, 0.8452], ["O", 0.6729, 0.4049, 0.8642], ["O", 0.8938, 0.3213, 0.6761], ["O", 0.943, 0.9839, 0.7375], ["O", 0.7484, 0.6601, 0.6632], ["O", 0.2193, 0.8691, 0.6276], ["O", 0.1623, 0.516, 0.6771], ["O", 0.0163, 0.0243, 0.6293], ["O", 0.2994, 0.9619, 0.9155], ["Si", 0.726, 0.5009, 0.9417], ["O", 0.3346, 0.7102, 0.6344], ["Si", 0.1542, 0.366, 0.7825], ["Si", 0.9351, 0.4002, 0.9448], ["O", 0.657, 0.8234, 0.9644], ["O", 0.6743, 0.8171, 0.6328]]}, "structure_after_r2scan": {"lattice_angstrom": [[9.567, 5.524, 0.0], [-9.567, 5.524, 0.0], [0.0, 0.0, 47.325]], "sites_fractional": [["Ga", 0.0022, 0.4991, 0.5937], ["Ga", 0.166, 0.8357, 0.591], ["Ga", 0.0052, 0.0042, 0.5915], ["Ga", 0.1679, 0.3273, 0.5954], ["Ga", 0.3332, 0.673, 0.5938], ["Ga", 0.3459, 0.1723, 0.5932], ["Ga", 0.5024, 0.5067, 0.5944], ["Ga", 0.6735, 0.8343, 0.5944], ["Ga", 0.5046, 0.0023, 0.5899], ["Ga", 0.6712, 0.3429, 0.5913], ["Ga", 0.8445, 0.669, 0.5913], ["Ga", 0.8311, 0.1676, 0.592], ["N", 0.1673, 0.6677, 0.5792], ["N", 0.3393, 0.004, 0.5783], ["N", 0.1772, 0.1702, 0.5795], ["N", 0.3312, 0.5024, 0.5819], ["N", 0.5051, 0.8339, 0.5799], ["N", 0.5035, 0.3437, 0.5788], ["N", 0.6732, 0.6677, 0.5802], ["N", 0.8341, 0.0014, 0.5796], ["N", 0.6658, 0.1716, 0.5784], ["N", 0.8406, 0.5009, 0.578], ["N", 0.005, 0.8405, 0.5775], ["N", 0.0033, 0.3292, 0.5801], ["Ga", 0.1663, 0.6662, 0.5382], ["Ga", 0.3339, 0.0012, 0.5376], ["Ga", 0.1685, 0.1678, 0.5384], ["Ga", 0.3323, 0.4998, 0.5392], ["Ga", 0.5006, 0.8327, 0.5382], ["Ga", 0.5, 0.3349, 0.538], ["Ga", 0.6673, 0.6663, 0.5386], ["Ga", 0.833, 0.9998, 0.5383], ["Ga", 0.6666, 0.1677, 0.5374], ["Ga", 0.8348, 0.5, 0.5376], ["Ga", 0.0007, 0.8346, 0.5372], ["Ga", 0.001, 0.3328, 0.5387], ["N", 0.0, 0.5, 0.5245], ["N", 0.1667, 0.8333, 0.5245], ["N", 0.0, 0.0, 0.5245], ["N", 0.1667, 0.3333, 0.5245], ["N", 0.3333, 0.6667, 0.5245], ["N", 0.3333, 0.1667, 0.5245], ["N", 0.5, 0.5, 0.5245], ["N", 0.6667, 0.8333, 0.5245], ["N", 0.5, 0.0, 0.5245], ["N", 0.6667, 0.3333, 0.5245], ["N", 0.8333, 0.6667, 0.5245], ["N", 0.8333, 0.1667, 0.5245], ["Ga", 0.0, 0.5, 0.4831], ["Ga", 0.1667, 0.8333, 0.4831], ["Ga", 0.0, 0.0, 0.4831], ["Ga", 0.1667, 0.3333, 0.4831], ["Ga", 0.3333, 0.6667, 0.4831], ["Ga", 0.3333, 0.1667, 0.4831], ["Ga", 0.5, 0.5, 0.4831], ["Ga", 0.6667, 0.8333, 0.4831], ["Ga", 0.5, 0.0, 0.4831], ["Ga", 0.6667, 0.3333, 0.4831], ["Ga", 0.8333, 0.6667, 0.4831], ["Ga", 0.8333, 0.1667, 0.4831], ["N", 0.1667, 0.6667, 0.4696], ["N", 0.3333, 1.0, 0.4696], ["N", 0.1667, 0.1667, 0.4696], ["N", 0.3333, 0.5, 0.4696], ["N", 0.5, 0.8333, 0.4696], ["N", 0.5, 0.3333, 0.4696], ["N", 0.6667, 0.6667, 0.4696], ["N", 0.8333, 1.0, 0.4696], ["N", 0.6667, 0.1667, 0.4696], ["N", 0.8333, 0.5, 0.4696], ["N", 0.0, 0.8333, 0.4696], ["N", 1.0, 0.3333, 0.4696], ["Ga", 0.1667, 0.6667, 0.4282], ["Ga", 0.3333, 1.0, 0.4282], ["Ga", 0.1667, 0.1667, 0.4282], ["Ga", 0.3333, 0.5, 0.4282], ["Ga", 0.5, 0.8333, 0.4282], ["Ga", 0.5, 0.3333, 0.4282], ["Ga", 0.6667, 0.6667, 0.4282], ["Ga", 0.8333, 1.0, 0.4282], ["Ga", 0.6667, 0.1667, 0.4282], ["Ga", 0.8333, 0.5, 0.4282], ["Ga", 0.0, 0.8333, 0.4282], ["Ga", 1.0, 0.3333, 0.4282], ["N", 0.0, 0.5, 0.4147], ["N", 0.1667, 0.8333, 0.4147], ["N", 0.0, 0.0, 0.4147], ["N", 0.1667, 0.3333, 0.4147], ["N", 0.3333, 0.6667, 0.4147], ["N", 0.3333, 0.1667, 0.4147], ["N", 0.5, 0.5, 0.4147], ["N", 0.6667, 0.8333, 0.4147], ["N", 0.5, 0.0, 0.4147], ["N", 0.6667, 0.3333, 0.4147], ["N", 0.8333, 0.6667, 0.4147], ["N", 0.8333, 0.1667, 0.4147], ["Ga", 0.0, 0.5, 0.3734], ["Ga", 0.1667, 0.8333, 0.3734], ["Ga", 0.0, 0.0, 0.3734], ["Ga", 0.1667, 0.3333, 0.3734], ["Ga", 0.3333, 0.6667, 0.3734], ["Ga", 0.3333, 0.1667, 0.3734], ["Ga", 0.5, 0.5, 0.3734], ["Ga", 0.6667, 0.8333, 0.3734], ["Ga", 0.5, 0.0, 0.3734], ["Ga", 0.6667, 0.3333, 0.3734], ["Ga", 0.8333, 0.6667, 0.3734], ["Ga", 0.8333, 0.1667, 0.3734], ["N", 0.1667, 0.6667, 0.3598], ["N", 0.3333, 1.0, 0.3598], ["N", 0.1667, 0.1667, 0.3598], ["N", 0.3333, 0.5, 0.3598], ["N", 0.5, 0.8333, 0.3598], ["N", 0.5, 0.3333, 0.3598], ["N", 0.6667, 0.6667, 0.3598], ["N", 0.8333, 1.0, 0.3598], ["N", 0.6667, 0.1667, 0.3598], ["N", 0.8333, 0.5, 0.3598], ["N", 0.0, 0.8333, 0.3598], ["N", 1.0, 0.3333, 0.3598], ["H", 0.3333, 1.0, 0.3383], ["H", 0.1667, 0.1667, 0.3383], ["H", 0.3333, 0.5, 0.3383], ["H", 0.5, 0.8333, 0.3383], ["H", 0.6667, 0.6667, 0.3383], ["H", 0.6667, 0.1667, 0.3383], ["H", 0.8333, 0.5, 0.3383], ["H", 0.0, 0.8333, 0.3383], ["H", 1.0, 0.3333, 0.3383], ["Ga", 0.0048, 0.5007, 0.0021], ["Ga", 0.1637, 0.8304, 0.0009], ["Ga", 0.99, 0.9923, 0.9979], ["Ga", 0.164, 0.33, 0.0006], ["Ga", 0.3246, 0.6559, 0.0004], ["Ga", 0.3302, 0.1612, 0.9987], ["Ga", 0.4945, 0.4942, 0.9997], ["Ga", 0.6643, 0.8329, 0.0038], ["Ga", 0.4927, 0.9981, 0.0008], ["Ga", 0.6601, 0.3334, 0.9999], ["Ga", 0.8286, 0.6621, 0.0011], ["Ga", 0.8343, 0.18, 0.9976], ["N", 0.1685, 0.6684, 0.0148], ["N", 0.3298, 0.9975, 0.0149], ["N", 0.1598, 0.1577, 0.0116], ["N", 0.3304, 0.4967, 0.015], ["N", 0.4934, 0.8294, 0.0129], ["N", 0.4916, 0.3284, 0.0141], ["N", 0.6633, 0.6627, 0.014], ["N", 0.8308, 0.007, 0.0125], ["N", 0.6613, 0.1657, 0.0122], ["N", 0.8329, 0.4984, 0.0133], ["N", 0.9943, 0.8291, 0.0131], ["N", 0.0001, 0.3315, 0.0148], ["Ga", 0.1676, 0.6674, 0.0554], ["Ga", 0.3331, 0.0004, 0.0553], ["Ga", 0.166, 0.1653, 0.0537], ["Ga", 0.3331, 0.4996, 0.0553], ["Ga", 0.4979, 0.8328, 0.0549], ["Ga", 0.4981, 0.3324, 0.0547], ["Ga", 0.6657, 0.6649, 0.0553], ["Ga", 0.8348, 0.0032, 0.0543], ["Ga", 0.6664, 0.1668, 0.0542], ["Ga", 0.8332, 0.4998, 0.0548], ["Ga", 0.9995, 0.8333, 0.0546], ["Ga", 0.0001, 0.3324, 0.0552], ["N", 0.0, 0.5, 0.0684], ["N", 0.1667, 0.8333, 0.0684], ["N", 0.0, 0.0, 0.0684], ["N", 0.1667, 0.3333, 0.0684], ["N", 0.3333, 0.6667, 0.0684], ["N", 0.3333, 0.1667, 0.0684], ["N", 0.5, 0.5, 0.0684], ["N", 0.6667, 0.8333, 0.0684], ["N", 0.5, 0.0, 0.0684], ["N", 0.6667, 0.3333, 0.0684], ["N", 0.8333, 0.6667, 0.0684], ["N", 0.8333, 0.1667, 0.0684], ["Ga", 0.0, 0.5, 0.1098], ["Ga", 0.1667, 0.8333, 0.1098], ["Ga", 0.0, 0.0, 0.1098], ["Ga", 0.1667, 0.3333, 0.1098], ["Ga", 0.3333, 0.6667, 0.1098], ["Ga", 0.3333, 0.1667, 0.1098], ["Ga", 0.5, 0.5, 0.1098], ["Ga", 0.6667, 0.8333, 0.1098], ["Ga", 0.5, 0.0, 0.1098], ["Ga", 0.6667, 0.3333, 0.1098], ["Ga", 0.8333, 0.6667, 0.1098], ["Ga", 0.8333, 0.1667, 0.1098], ["N", 0.1667, 0.6667, 0.1233], ["N", 0.3333, 1.0, 0.1233], ["N", 0.1667, 0.1667, 0.1233], ["N", 0.3333, 0.5, 0.1233], ["N", 0.5, 0.8333, 0.1233], ["N", 0.5, 0.3333, 0.1233], ["N", 0.6667, 0.6667, 0.1233], ["N", 0.8333, 1.0, 0.1233], ["N", 0.6667, 0.1667, 0.1233], ["N", 0.8333, 0.5, 0.1233], ["N", 0.0, 0.8333, 0.1233], ["N", 1.0, 0.3333, 0.1233], ["Ga", 0.1667, 0.6667, 0.1646], ["Ga", 0.3333, 1.0, 0.1646], ["Ga", 0.1667, 0.1667, 0.1646], ["Ga", 0.3333, 0.5, 0.1646], ["Ga", 0.5, 0.8333, 0.1646], ["Ga", 0.5, 0.3333, 0.1646], ["Ga", 0.6667, 0.6667, 0.1646], ["Ga", 0.8333, 1.0, 0.1646], ["Ga", 0.6667, 0.1667, 0.1646], ["Ga", 0.8333, 0.5, 0.1646], ["Ga", 0.0, 0.8333, 0.1646], ["Ga", 1.0, 0.3333, 0.1646], ["N", 0.0, 0.5, 0.1782], ["N", 0.1667, 0.8333, 0.1782], ["N", 0.0, 0.0, 0.1782], ["N", 0.1667, 0.3333, 0.1782], ["N", 0.3333, 0.6667, 0.1782], ["N", 0.3333, 0.1667, 0.1782], ["N", 0.5, 0.5, 0.1782], ["N", 0.6667, 0.8333, 0.1782], ["N", 0.5, 0.0, 0.1782], ["N", 0.6667, 0.3333, 0.1782], ["N", 0.8333, 0.6667, 0.1782], ["N", 0.8333, 0.1667, 0.1782], ["Ga", 0.0, 0.5, 0.2195], ["Ga", 0.1667, 0.8333, 0.2195], ["Ga", 0.0, 0.0, 0.2195], ["Ga", 0.1667, 0.3333, 0.2195], ["Ga", 0.3333, 0.6667, 0.2195], ["Ga", 0.3333, 0.1667, 0.2195], ["Ga", 0.5, 0.5, 0.2195], ["Ga", 0.6667, 0.8333, 0.2195], ["Ga", 0.5, 0.0, 0.2195], ["Ga", 0.6667, 0.3333, 0.2195], ["Ga", 0.8333, 0.6667, 0.2195], ["Ga", 0.8333, 0.1667, 0.2195], ["N", 0.1667, 0.6667, 0.233], ["N", 0.3333, 1.0, 0.233], ["N", 0.1667, 0.1667, 0.233], ["N", 0.3333, 0.5, 0.233], ["N", 0.5, 0.8333, 0.233], ["N", 0.5, 0.3333, 0.233], ["N", 0.6667, 0.6667, 0.233], ["N", 0.8333, 1.0, 0.233], ["N", 0.6667, 0.1667, 0.233], ["N", 0.8333, 0.5, 0.233], ["N", 0.0, 0.8333, 0.233], ["N", 1.0, 0.3333, 0.233], ["H", 0.3333, 1.0, 0.2546], ["H", 0.1667, 0.1667, 0.2546], ["H", 0.3333, 0.5, 0.2546], ["H", 0.5, 0.8333, 0.2546], ["H", 0.6667, 0.6667, 0.2546], ["H", 0.6667, 0.1667, 0.2546], ["H", 0.8333, 0.5, 0.2546], ["H", 0.0, 0.8333, 0.2546], ["H", 1.0, 0.3333, 0.2546], ["O", 0.4885, 0.4885, 0.7188], ["O", 0.3122, 0.3911, 0.7918], ["O", 0.4926, 0.5455, 0.6336], ["O", 0.1898, 0.3518, 0.9627], ["Si", 0.5753, 0.9423, 0.8546], ["O", 0.023, 0.8246, 0.6735], ["O", 0.4447, 0.9185, 0.876], ["O", 0.9409, 0.1754, 0.8784], ["O", 0.8573, 0.1056, 0.7734], ["O", 0.1826, 0.2048, 0.8946], ["O", 0.6355, 0.1201, 0.8493], ["Zn", 0.4667, 0.0773, 0.7027], ["Si", 0.1507, 0.829, 0.7981], ["O", 0.3396, 0.1241, 0.9612], ["Si", 0.5443, 0.2857, 0.6488], ["O", 0.204, 0.0931, 0.6699], ["Si", 0.6442, 0.2445, 0.8722], ["Si", 0.0153, 0.4733, 0.6638], ["O", 0.4037, 0.9166, 0.7369], ["Si", 0.315, 0.9766, 0.9496], ["O", 0.479, 0.231, 0.7198], ["Si", 0.6215, 0.6769, 0.6518], ["O", 0.6069, 0.9218, 0.7653], ["O", 0.7271, 0.3207, 0.8008], ["Si", 0.7863, 0.8088, 0.9492], ["O", 0.944, 0.5679, 0.6723], ["O", 0.4955, 0.1699, 0.8878], ["O", 0.3181, 0.913, 0.6748], ["O", 0.6511, 0.5042, 0.9137], ["O", 0.4787, 0.2765, 0.7758], ["O", 0.8976, 0.721, 0.7435], ["O", 0.5327, 0.6775, 0.68], ["O", 0.2025, 0.9508, 0.7148], ["O", 0.2327, 0.597, 0.8279], ["O", 0.9299, 0.9342, 0.9608], ["O", 0.0112, 0.3776, 0.9162], ["O", 0.2034, 0.9184, 0.769], ["Si", 0.3267, 0.4824, 0.9495], ["Si", 0.7603, 0.8228, 0.8837], ["O", 0.2834, 0.852, 0.8168], ["O", 0.9286, 0.9359, 0.8832], ["Si", 0.072, 0.5819, 0.7613], ["O", 0.1083, 0.2397, 0.7593], ["O", 0.7156, 0.4781, 0.7168], ["Si", 0.3946, 0.3087, 0.8005], ["O", 0.2555, 0.0028, 0.8624], ["O", 0.2301, 0.4104, 0.8614], ["O", 0.7202, 0.0537, 0.6795], ["O", 0.0297, 0.4701, 0.6299], ["Si", 0.1852, 0.0402, 0.836], ["Si", 0.6201, 0.4982, 0.8801], ["O", 0.4704, 0.4978, 0.9616], ["O", 0.3392, 0.636, 0.9598], ["O", 0.7279, 0.0005, 0.8176], ["O", 0.0512, 0.5132, 0.9654], ["Zn", 0.4905, 0.8164, 0.9506], ["Si", 0.5425, 0.6529, 0.7138], ["Si", 0.1783, 0.9429, 0.6805], ["Si", 0.9359, 0.3148, 0.8866], ["Si", 0.4553, 0.8146, 0.7533], ["Si", 0.2964, 0.3719, 0.8882], ["Si", 0.9576, 0.129, 0.7465], ["O", 0.0028, 0.1488, 0.6747], ["O", 0.0839, 0.8996, 0.8177], ["O", 0.4512, 0.4133, 0.877], ["Si", 0.6565, 0.0897, 0.6516], ["O", 0.9283, 0.6842, 0.6249], ["O", 0.5426, 0.4151, 0.8169], ["O", 0.776, 0.1519, 0.6289], ["O", 0.5847, 0.1758, 0.6662], ["Si", 0.3404, 0.8541, 0.6434], ["O", 0.4068, 0.1912, 0.6302], ["O", 0.0622, 0.6642, 0.7895], ["O", 0.1404, 0.4854, 0.7674], ["O", 0.9029, 0.1843, 0.7211], ["O", 0.0741, 0.3369, 0.8129], ["Si", 0.8311, 0.822, 0.7461], ["Si", 0.7384, 0.9547, 0.7857], ["Si", 0.0355, 0.1029, 0.8772], ["O", 0.193, 0.2995, 0.6353], ["O", 0.7155, 0.518, 0.7724], ["Si", 0.2348, 0.8705, 0.7392], ["O", 0.5302, 0.3769, 0.6738], ["Zn", 0.3006, 0.5134, 0.6532], ["O", 0.6401, 0.3832, 0.9646], ["O", 0.0019, 0.4199, 0.8593], ["O", 0.8559, 0.4769, 0.9323], ["O", 0.3641, 0.7335, 0.781], ["Si", 0.907, 0.6789, 0.6582], ["O", 0.1619, 0.7024, 0.7379], ["O", 0.6999, 0.7575, 0.7247], ["O", 0.458, 0.9653, 0.9603], ["O", 0.3188, 0.4702, 0.9152], ["O", 0.3015, 0.163, 0.8168], ["O", 0.6769, 0.3791, 0.6291], ["Zn", 0.7564, 0.183, 0.8124], ["O", 0.5083, 0.9715, 0.6342], ["Si", 0.1077, 0.1434, 0.6515], ["O", 0.8412, 0.2509, 0.9614], ["Si", 0.5497, 0.3864, 0.7082], ["O", 0.7349, 0.7952, 0.9173], ["Si", 0.8848, 0.1775, 0.6872], ["O", 0.9176, 0.4915, 0.7482], ["O", 0.7877, 0.6594, 0.9584], ["Si", 0.8092, 0.5487, 0.7443], ["O", 0.4887, 0.8182, 0.8316], ["O", 0.6737, 0.8975, 0.8724], ["O", 0.4464, 0.7013, 0.7309], ["O", 0.1805, 0.8439, 0.9629], ["O", 0.7737, 0.2669, 0.8912], ["Si", 0.1352, 0.4419, 0.8404], ["Si", 0.3438, 0.7465, 0.8149], ["O", 0.7802, 0.8362, 0.7782], ["Si", 0.6298, 0.3814, 0.792], ["O", 0.7007, 0.6651, 0.8701], ["Si", 0.3699, 0.0086, 0.8849], ["O", 0.0861, 0.1006, 0.8455], ["O", 0.6755, 0.4015, 0.8643], ["O", 0.8978, 0.3202, 0.6763], ["O", 0.9466, 0.9814, 0.7376], ["O", 0.7502, 0.6578, 0.6635], ["O", 0.2217, 0.8685, 0.6277], ["O", 0.1661, 0.516, 0.677], ["O", 0.0187, 0.0231, 0.6293], ["O", 0.3018, 0.9586, 0.9156], ["Si", 0.7283, 0.4979, 0.9417], ["O", 0.3368, 0.7093, 0.6342], ["Si", 0.1584, 0.3636, 0.7826], ["Si", 0.9383, 0.3982, 0.9447], ["O", 0.6569, 0.8198, 0.9643], ["O", 0.6764, 0.8157, 0.6329]]}, "definitions": "The barrier for holes is the channel's valence edge less the insulator's, and that for electrons is the insulator's conduction edge less the channel's. By our own rule, the glass's valence edge passes over one filled level for every 20 anions, which in oxides usually puts it 0.2 to 0.7 eV under the highest, and with nitrogen can put it further. Its conduction edge passes over up to as many empty levels that are spread over fewer than ten atoms.", "run_times": ["r²SCAN and HSE06 on the channel's crystal (4 atoms): 11 s on 16 vCPUs (Intel Xeon).", "melt, quench and vibrations of the glass with PET-MAD, 6 runs (116 atoms): 1,247 to 2,965 s each on 4 vCPUs (AMD EPYC, Intel Xeon).", "r²SCAN relaxation of the glass in the DFT code, 6 runs (116 atoms): 167 to 259 s each on 16 vCPUs (AMD EPYC, Intel Xeon).", "levels of the glass in the DFT code, once with HSE06 and twice with dielectric-dependent PBE0, 6 runs (116 atoms): 216 to 389 s each on 16 vCPUs (AMD EPYC, Intel Xeon).", "melt and quench of the insulator on the channel with PET-MAD, 10 runs (299 atoms): 785 to 2,115 s each on 16 vCPUs (AMD EPYC, Intel Xeon).", "r²SCAN relaxation of the stack in the DFT code, 10 runs (389 atoms): 312 to 669 s each on 16 vCPUs (AMD EPYC, Intel Xeon)."]}